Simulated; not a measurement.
{"formula": "Nd3MnAlS7", "space_group": "P6_3", "property": "spontaneous polarisation and its reversal", "method": {"name": "r²SCAN, by the Berry phase along a path from a relaxed non-polar structure, at 0 K", "program": "Our DFT code, with our own scripts for that structure, the path, the branch and the barrier", "known_error": "The error of these figures isn't known, since our tests against measurement counted no such run."}, "notes": ["Of six far references that were found, DFT was given only the two that a learned potential, PET-OMat, chose after relaxing each itself. No value here is the potential's.", "References were sought only in the crystal's primitive cell. An antipolar order that needs a larger cell wasn't tried, and could lie far lower, even below the crystal.", "The search can miss a real ferroelectric, as in our tests it did NaNO₂, which reverses by turning its groups.", "The remaining notes are on the crystal's structure and ground state.", "Nd is calculated as trivalent, with its 4f electrons held in the core, so their moment and levels are left out. Its PAW file is pslibrary's, regenerated with an added f projector that was set by agreement with VASP.", "r²SCAN can choose the wrong magnetic order, or give one to a crystal that really has none."], "caution": "Some of these results are doubtful; see the notes after them.", "values": {"spontaneous_polarisation_μC_per_cm2": null, "switching_barrier_upper_bound_meV_per_atom": null, "polar_well_depth_upper_bound_meV_per_atom": null, "ideal_switching_field_upper_bound_MV_per_cm": null}, "structure": {"cell": {"a": 10.009, "c": 6.146}, "sites": [["Nd", "6c", 0.1466, 0.3774, 0], ["Mn", "2a", 0, 0, 0.3016], ["Al", "2b", "1/3", "2/3", 0.4213], ["S", "2b", "1/3", "2/3", 0.783], ["S", "6c", 0.0951, 0.2373, 0.565], ["S", "6c", 0.0981, 0.5776, 0.2735]], "relaxed_in": "r²SCAN", "starting_structure": "a calculated one from the Materials Project"}, "ground_state": {"method": "r²SCAN", "program": "our DFT code", "energy_above_hull_meV_per_atom": 0, "magnetic_order_without_4f_moments": "antiferromagnetic"}, "notes_on_the_results": {"notes": ["This run failed a check, so its figures are only in these notes, as calculated, and aren't given as values. The route that was found is so long and so high that it says little of the crystal's own polarisation.", "The polarisation came out as 28.3 μC/cm², along −c. The polarisation is the change from the reference, a non-polar structure halfway to the reversed crystal, on the one branch that the Berry phase follows over 10 points of a path from there to the crystal, which are interpolated and not relaxed. It is the charge that this route carries, and one that moves other atoms, or turns whole molecules, can give another size or the opposite sign.", "Relaxed with its symmetry held, the reference has space group P-1, and came out 209 meV per atom above the crystal.", "With its own axes and origin, it has a = 6.452 Å, b = 9.605 Å, c = 9.817 Å, alpha = 61.53°, beta = 88.57° and gamma = 85.32°, with Nd at 2i (0.1825, 0.7954, 0.7959), Nd at 2i (0.2965, 0.3738, 0.8087), Nd at 2i (0.2965, 0.8145, 0.3975), Mn at 1a (0, 0, 0), Mn at 1d (0.5, 0, 0), Al at 2i (0.2482, 0.4455, 0.2113), S at 1b (0, 0, 0.5), S at 1c (0, 0.5, 0), S at 1e (0.5, 0.5, 0), S at 1h (0.5, 0.5, 0.5), S at 2i (0.0246, 0.615, 0.625), S at 2i (0.2181, 0.1087, 0.1138), S at 2i (0.2537, 0.7227, 0.1398), S at 2i (0.2806, 0.102, 0.7682) and S at 2i (0.46, 0.2227, 0.3593).", "From the reference to the crystal, the crystal's sites move along the polarisation by Nd +0.26, Mn −0.06, Al +0.75, S1 +0.01, S2 −0.14 and S3 +0.13 Å, measured from the mean of the S atoms. The largest shift in any direction is 1.55 Å, of Al.", "Barrier to reversal: 209 meV per atom, since the reference is the top of the path. Another route could be easier.", "Ideal switching field: 134 MV/cm, from the path's steepest slope of the energy against the polarisation, with the whole crystal turning over at once. Real crystals switch at far lower fields, by moving the walls between domains, if they don't break down first.", "The path has a gap at every point that was calculated, and the reference's is 1.08 eV.", "Another reference, in space group P6_3/m, lies 212 meV per atom above the crystal. Its unrelaxed path's barrier is 212 meV per atom. By that route the polarisation would be 45.6 μC/cm² along +c, since other atoms end in other places, and so more or less charge is carried across the crystal.", "The search found only far references, which take a large shear, or a shift of over 1.2 Å for some atom or 0.56 Å as a root mean square. A real crystal may well not switch by so long a route.", "The remaining notes are on the crystal's structure and ground state.", "Without a U, the gap in r²SCAN of a compound with moments on an open d shell can be several times too narrow."]}, "run_times": {"this_property": ["The learned potential PET-OMat, screening of polarisation-switching paths (24 atoms, 6 paths): 17 s on 4 vCPUs (Intel Xeon).", "Our DFT code, r²SCAN relaxation, 4 runs (24 atoms, spin-polarised): from 12 s (20 k-points, 2 steps) to 41 s (24 k-points, 11 steps) on 16 vCPUs (AMD EPYC), summing to 1.7 min.", "Our DFT code, r²SCAN single point, 2 runs (24 atoms, spin-polarised): 21 s (128 k-points) and 36 s (80 k-points) on 16 vCPUs (AMD EPYC).", "Our DFT code, r²SCAN single point with band energies, 4 runs (24 atoms, spin-polarised): from 21 s (128 k-points, bands at 14 k-points) to 66 s (80 k-points, bands at 106 k-points) on 16 vCPUs (AMD EPYC), summing to 2.6 min.", "Our DFT code, r²SCAN single point with Berry-phase polarisation, 20 runs (24 atoms, 45 k-points, spin-polarised): 84 s to 3.2 min each on 16 vCPUs, summing to 47 min.", "Together these used 14 vCPU-hours."]}}